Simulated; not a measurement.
{"film": "amorphous In–Sn oxide (In:Sn = 9:1)", "atoms_in_a_cell": {"In": 54, "Sn": 6, "O": 93}, "method": "Plane-wave PAW calculations in our DFT code, on periodic amorphous cells of 52 to 72 metal atoms, which a learned potential quenched and r²SCAN relaxed. The other methods are single points there, and the nuclei are at rest. DD-PBE0 has 1/ε∞ of exact exchange, and HISS is a double range-separated hybrid. DD-RSH-CAM has Thomas and Fermi's range here, counting any filled outer d shells, which isn't fitted to ε(q) as the published method's is. In the gaps that share is 0.242 and that range 1.28 Å⁻¹, while for ε∞ DD-PBE0's share is 1.11 over r²SCAN's ε∞ of the cell. The structures are from the one k-point (¼, ¼, ¼), and the levels and masses from a 2×2×2 mesh that includes Γ. Permittivities are by perturbation theory, with the field on a shifted 2×2×2 mesh in r²SCAN, and at that one k-point in DD-PBE0, which lowered a hybrid's ε∞ by 1% in a cell of InGaZnO₄. The middle of the smooth cutoff is at 540 eV, or 510 in the hybrids and 570 in TASK, and the ageing's trials were at 330.", "film's_making": "The film is modelled by 6 cubic and periodic cells of 153 atoms, with no surface and no hydrogen of their own. They're fully oxidised (In at +3, Sn at +4), so no cation dopes them, and they have no carriers. A learned potential cooled each from a melt, at 30 K/ps from 1,900 to 700 K, at no pressure. Its cations began mixed at random, and cells so small can't show whether they would separate. 6 more of this film's cells were dropped for beginning to crystallise. r²SCAN relaxed the cells to zero pressure, though a cube keeps a shear stress, mostly of 1 to 2 GPa, and aged them: it put a vacancy (neutral, and +2) or a proton at each O, or a hydride beside each metal atom, relaxed, undid that and relaxed again, and kept forms that were over 0.04 eV lower with no O–O or metal–metal bond. A wider search can still find lower ones. A sputtered or ALD film isn't made so, and its structure may differ.", "definitions": "The gap is from the highest filled level to the lowest empty one. The former is a localised tail state, so it isn't a Tauc gap. An edge's zero is the electrostatic potential within 0.5 Å of the O nuclei, less the free atom's, as a mean. It depends on the PAW datasets, so only changes between films in one method mean anything. Those aren't band offsets, since the zero moves with O's neighbours, as a core level does. The mass is the mean of three at the conduction band's minimum, with no carriers. The ions' part is harmonic and at fixed strain, and one soft mode can raise it greatly, so a film's is its cells' median. A metal atom is bonded to each O within 2.65 Å for In and 2.6 Å for Sn. The number of atoms that a state is spread over is the inverse of the sum of their shares' squares. Bragg strength is the mean of the three largest |⟨exp(ik·r)⟩|², and crystal-like atoms are counted by Steinhardt's q₆, each for the more ordered of the cations and the anions. A cell that passed 0.35 or 25% was dropped.", "known_errors": "The following tests are of the same methods in amorphous In–Ga–Zn oxides, and not in this film. In one cell of InGaZnO₄, Γ alone gave gaps within 0.05 eV (1.1%) of this mesh's in r²SCAN, TASK, HSE06, PBE0, DD-RSH-CAM and G₀W₀, and finer meshes raised r²SCAN's ε∞ by 0.4%. G₀W₀'s gap there, at Γ, was 21% wider from HSE06 than from r²SCAN. Before any ageing, eight cells of InGaZnO₄ that were three times as large had mean gaps at Γ 11 ± 4% narrower in r²SCAN and 7 ± 2% in HSE06 than eight of 168 atoms (with standard errors). So the gap isn't converged in size, probably since a larger cell holds a deeper tail state. In r²SCAN those cells were 1.3 ± 0.8% denser, and their mean bonds 0.1 to 0.2% longer. For ten cells drawn at random across the films, r²SCAN in VASP (at 600 eV, with its own PAW datasets) gave gaps at Γ 1.2 to 2.7% narrower than our DFT code's, and pressures of 0.8 to 1.1 GPa, which our DFT code's stiffnesses turn into 0.8 to 1.2% more volume. With harder datasets, at 750 eV and Γ alone, one of them had −0.6 GPa.", "lab_check": "Measured amorphous oxides with Sn, Si or Mg were compared with the nearest of our films, or with a mean of two. Films with W, Al, Hf or any other added cation weren't checked, nor were any masses, edges or permittivities. Four densities, of In–Si and In–Sn oxides, were 7.2% off in r²SCAN (root mean square), and their changes by 60% of the measured ones, which misses our bars of 5 and 50%. In–Si's three were 5 to 9% too high and In–Sn's 4% too low, but they were measured in different ways. With no bar set, ours were 16 and 21% denser than an ALD Sn–Zn oxide and SnO₂ from solution. The peaks of nine In–O, Sn–O and Zn–O bond lengths were 0.8% off (root mean square), within our bar of 2%. Against six measured gaps of oxides with Sn or Mg, HSE06's were 17 to 45% too narrow (31% on average), which misses our bar of 15%, r²SCAN's 63% and TASK's 36%, while DD-RSH-CAM's were on average 18% too wide. HISS's and DD-PBE0's were 12 and 15% off, either way (root mean squares). No method gave the changes from film to film better than guessing none, though the papers' ways of reading a gap differ by about as much as their films do. A measured gap is an extrapolated onset, which leaves out the tail states that set these.", "cell": 1, "structure_in_r²SCAN": {"cube's_side_Å": 12.6583, "positions_Å": ["In 8.176 1.018 7.406", "In 0.112 7.072 11.806", "In 4.388 12.015 1.005", "In 3.078 0.723 10.728", "In 0.969 11.745 2.759", "In 12.450 2.663 3.779", "In 11.758 3.790 12.580", "In 2.690 8.268 1.492", "In 7.961 6.184 3.680", "In 9.180 3.682 5.734", "In 3.063 7.112 10.601", "In 7.750 10.525 8.983", "In 4.758 6.176 2.865", "In 11.857 9.552 1.347", "In 1.358 10.200 5.838", "In 6.364 11.851 4.061", "In 6.071 9.030 2.254", "In 1.290 4.254 10.354", "In 7.792 4.536 8.577", "In 9.557 0.556 4.162", "In 8.720 9.602 4.113", "In 12.506 0.831 10.616", "In 4.886 2.308 6.755", "In 9.329 7.529 1.076", "In 6.151 6.625 12.590", "In 3.261 0.358 4.624", "In 9.467 6.535 10.541", "In 9.338 0.142 10.903", "In 9.370 3.683 2.091", "In 10.493 10.273 7.052", "In 10.736 3.395 8.991", "In 4.916 3.798 10.021", "In 2.227 5.016 1.360", "In 5.120 9.006 5.663", "In 0.639 11.012 8.684", "In 5.121 9.721 11.299", "In 1.735 7.056 4.903", "In 5.972 7.421 8.948", "In 12.459 4.456 6.451", "In 1.912 1.716 1.252", "In 6.186 0.672 10.529", "In 11.127 0.422 1.048", "In 7.954 3.477 11.663", "In 7.972 10.413 0.185", "In 8.771 7.446 6.999", "In 12.366 7.137 8.303", "In 1.877 10.237 11.877", "In 1.794 2.080 7.891", "In 6.324 2.910 3.857", "In 7.534 0.959 1.244", "In 11.321 8.037 4.820", "In 2.873 5.296 7.851", "In 2.921 3.816 4.418", "In 4.465 11.953 7.455", "Sn 3.087 9.081 8.088", "Sn 11.800 6.116 2.362", "Sn 11.680 0.594 6.815", "Sn 10.834 9.895 10.962", "Sn 5.152 3.114 0.660", "Sn 5.909 5.495 6.329", "O 9.901 12.415 7.180", "O 3.164 0.928 6.738", "O 6.836 2.997 9.739", "O 3.712 7.205 8.482", "O 4.677 11.562 5.221", "O 3.221 9.398 10.141", "O 3.068 8.585 5.963", "O 11.197 6.405 0.322", "O 12.540 9.391 11.930", "O 6.558 9.508 4.328", "O 1.008 6.772 1.798", "O 11.612 11.393 2.173", "O 6.092 11.578 11.854", "O 11.059 3.875 4.908", "O 6.115 0.651 7.076", "O 11.284 10.492 9.132", "O 8.938 12.189 0.678", "O 5.120 7.295 10.929", "O 8.977 2.995 7.788", "O 4.944 9.885 7.576", "O 11.200 11.985 11.684", "O 9.148 4.522 10.193", "O 5.788 5.267 8.409", "O 10.619 1.444 9.928", "O 10.009 9.312 0.094", "O 7.824 1.347 11.710", "O 1.316 9.982 1.552", "O 3.727 10.071 0.246", "O 3.886 6.369 0.933", "O 4.196 8.329 2.967", "O 6.660 6.811 2.004", "O 1.556 11.864 4.695", "O 8.162 4.052 3.806", "O 4.308 2.222 4.621", "O 0.404 0.494 8.338", "O 0.242 1.069 2.405", "O 2.822 5.774 3.665", "O 12.351 11.232 6.717", "O 11.524 0.912 4.846", "O 6.050 6.155 4.479", "O 11.065 8.070 2.553", "O 8.113 5.420 6.538", "O 11.178 5.334 7.924", "O 8.903 10.621 10.766", "O 8.368 11.599 4.434", "O 6.357 3.540 5.945", "O 1.154 6.226 6.745", "O 11.035 7.819 10.283", "O 9.749 3.438 0.086", "O 6.436 9.266 9.772", "O 0.980 6.548 9.941", "O 12.499 1.743 12.572", "O 0.652 8.791 4.560", "O 0.924 4.948 12.360", "O 4.716 2.066 11.256", "O 1.617 2.069 10.154", "O 9.833 1.572 2.344", "O 11.773 2.529 7.333", "O 7.293 3.110 1.135", "O 2.018 7.976 12.165", "O 11.922 4.004 10.535", "O 2.487 10.972 7.535", "O 1.226 4.044 8.199", "O 7.799 12.599 9.240", "O 5.909 4.525 11.978", "O 10.904 8.040 6.998", "O 5.966 11.162 2.108", "O 12.323 6.233 4.331", "O 10.554 9.954 4.950", "O 8.248 6.612 12.192", "O 5.020 4.008 2.558", "O 2.950 0.139 2.539", "O 2.647 0.118 12.638", "O 6.443 8.907 0.139", "O 3.237 5.040 10.118", "O 8.543 1.737 5.482", "O 9.018 7.572 4.845", "O 1.224 3.114 5.452", "O 1.688 3.375 2.709", "O 5.412 1.185 1.080", "O 1.015 8.916 8.082", "O 8.283 9.145 2.113", "O 3.155 3.277 0.466", "O 4.496 12.500 9.507", "O 8.114 6.829 8.947", "O 6.211 7.488 6.811", "O 3.803 3.096 8.307", "O 1.327 11.778 10.526", "O 8.532 9.570 7.368", "O 7.029 1.054 3.316", "O 9.595 5.860 2.391", "O 11.666 4.071 2.109", "O 3.934 4.978 6.092"], "greatest_shear_stress_from_being_held_cubic_GPa": 1.9}, "network_in_r²SCAN": {"percent_of_atoms_by_their_number_of_bonds": {"In": {"4": 6, "5": 30, "6": 65}, "Sn": {"5": 17, "6": 83}, "O": {"3": 38, "4": 62}}, "bonds'_quartiles_Å": {"In–O": [2.112, 2.165, 2.246], "Sn–O": [2.033, 2.072, 2.116]}, "percent_of_linked_polyhedra_that_share": {"a corner": 67, "an edge": 32, "a face": 1}, "radius_of_a_cell's_widest_void_to_the_nuclei_Å": 2.4, "Bragg_strength": 0.25, "percent_of_crystal-like_atoms": 1, "mean_Bader_charges_e": {"In": 1.94, "Sn": 2.51, "O": -1.29}}, "edge_states_in_HSE06": {"highest_filled": {"atoms_that_it_is_spread_over": 7, "percent_on": {"In": 4, "Sn": 0, "O": 96}}, "lowest_empty": {"atoms_that_it_is_spread_over": 144, "percent_on": {"In": 42, "Sn": 4, "O": 53}}}, "warnings_on_these_values": ["permittivities: soft_polar_mode", "DD-PBE0's ε∞: coarse_field_mesh"], "values": {"gap, in eV": {"r²SCAN": 0.95, "TASK": 1.83, "HSE06": 1.93, "HISS": 2.89, "DD-PBE0": 2.54, "DD-RSH-CAM": 3.27}, "valence edge against a reference at the O atoms, in eV": {"r²SCAN": -10.33, "TASK": -10.86, "HSE06": -11.08, "HISS": -12.14, "DD-PBE0": -11.43, "DD-RSH-CAM": -12.18}, "conduction edge against a reference at the O atoms, in eV": {"r²SCAN": -9.38, "TASK": -9.03, "HSE06": -9.15, "HISS": -9.25, "DD-PBE0": -8.89, "DD-RSH-CAM": -8.91}, "electron's effective mass, in m₀": {"r²SCAN": 0.188, "TASK": 0.236, "HSE06": 0.21}, "optical permittivity ε∞": {"r²SCAN": 4.54, "DD-PBE0": 4.1}, "ions' part of the static permittivity": {"r²SCAN": 13.7}, "density, in g/cm³": {"r²SCAN": 6.88}, "mean In–O bond, in Å": {"r²SCAN": 2.19}, "mean Sn–O bond, in Å": {"r²SCAN": 2.088}, "mean number of bonds of In": {"r²SCAN": 5.59}, "mean number of bonds of Sn": {"r²SCAN": 5.83}, "mean number of bonds of O": {"r²SCAN": 3.62}}, "ageing_in_r²SCAN": {"trials": 582, "distinct_lower_forms_found,_summed_over_their_rounds": 1, "lower_forms_taken": 1, "each_cell's_fall_in_energy_eV": [0.66], "like_trials_afterwards_at_random_sites": 24, "falls_of_over_0.04_eV_in_those": []}, "note_on_the_runs": "A run of the ageing, or of its test, holds up to about 50 relaxations, of which only the longest gives the steps and atoms below. A figure in a warning there is one run's.", "run_times": ["anneals by molecular dynamics, and relaxations with a learned potential, and not DFT, 3 runs (153 atoms): 106 to 863 s each on one shared H100.", "r²SCAN relaxation of the atoms and the volume, in our DFT code, 2 runs (153 atoms): 49 to 61 s each on 16 vCPUs (AMD EPYC).", "rough r²SCAN relaxations that age the cell, in our DFT code, 194 runs (152 to 154 atoms): 199 to 2,294 s each on 8 vCPUs (AMD EPYC, Intel Xeon).", "r²SCAN relaxations of the ageing's lower forms, in our DFT code (153 atoms): 33 s on 16 vCPUs (AMD EPYC).", "permittivities by perturbation theory, in r²SCAN and then DD-PBE0, in our DFT code (153 atoms): 76 s on one H100.", "single points in r²SCAN, TASK, HSE06, HISS, DD-PBE0, DD-RSH-CAM, with the search for lower states, in our DFT code (153 atoms): 12,989 s on 32 vCPUs (Intel Xeon).", "effective masses by perturbation theory, in r²SCAN, TASK and HSE06, in our DFT code (153 atoms): 251 s on 32 vCPUs (AMD EPYC).", "r²SCAN relaxations that test the cell's ageing, in our DFT code (152 atoms): 5,433 s on 16 vCPUs (Intel Xeon)."]}